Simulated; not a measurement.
{"fragment": "SiHCl3", "formula": "SiHCl3", "face": "Mo(111)", "about": "Part of a network of reactions for the thermal atomic layer deposition of Mo on itself. The slab was cut from the crystal at rev-vdW-DF2's lattice (a = 3.149 Å), and is 9.7 Å thick, with its lowest 50% of atoms held. In rev-vdW-DF2 its surface energy is 8% above that of the lowest face that was tried, (110). In rev-vdW-DF2's tests of this slab with Cl, CO and an adatom, a finer k-mesh than the energies' moved an energy of adsorption by up to 0.03 eV (1.5%), a wider cell (where the site was the same) by 0.010 eV (0.6%), and more held layers by 0.06 eV (3.7%), where the percentages are of those energies' mean size.", "method": "Plane-wave PAW DFT. rev-vdW-DF2 made the structures and vibrations, from starts that learned potentials proposed, and r²SCAN+rVV10, optB88-vdW and RPBE are single points on those structures. optB88-vdW is close kin to rev-vdW-DF2, so their agreement shows little, and RPBE has no dispersion, so it binds large fragments too weakly. A star marks what is adsorbed. Each fragment is alone in its cell on a clean face, where a film that grows is crowded and rough. Energies are electronic, with no zero-point energy unless they say so. The slab is Mo84, with its lowest 42 atoms held, in a cell of 1.20 nm² by 27.5 Å, with a dipole correction. Its k-mesh is 2×2 shifted for structures and 3×3 shifted for energies, which are extrapolated from a Gaussian smearing of 0.2 eV. Each energy had a search for lower electronic states. rev-vdW-DF2's also tested for a magnet, and the other methods have spin only where it found one. Free molecules and solids were relaxed in rev-vdW-DF2 too, in cells and meshes of their own, and each method has one cutoff for them and the slab. Atoms count as bonded within 1.22 times the sum of their covalent radii plus 0.1 Å, and hollows of different stacking aren't told apart. Wavenumbers are with the slab held still, so by the reduced mass the stretch of a bond to one of its atoms is too low, by up to about half where that atom is much the lighter.", "search": "The learned potential PET-MAD relaxed 112 starts, which were made by bringing the free molecule down onto the face, so a form that lies behind a barrier isn't among them. It then tried 64 changes to the lowest. Another learned potential relaxed 144 more starts. DFT relaxed 5 of the proposed structures.", "known_errors": ["Against 9 binding energies of H, O and small molecules on Ru, Rh and Ir, derived from measurements, the mean absolute error was 0.33 eV (29% of the mean size) in rev-vdW-DF2, 0.49 (43%) in r²SCAN+rVV10, 0.33 (29%) in optB88-vdW and 0.29 (25%) in RPBE. In rev-vdW-DF2, all of them were too strong. RPBE's error is mostly that of NH₃ and two alkanes, which it binds too weakly or not at all. In rev-vdW-DF2, 7 differences between them of over 0.2 eV (0.61 on average) were 25% off, and 100% had the right sign. So rev-vdW-DF2 missed our pass mark (0.2 eV and 25%, with differences under 50% off and 85% right in sign). Trends between faces are barely tested. No measured case had a halogen, a precursor or a large ligand, or was on Mo or a compound.", "A random 75 early fragments were searched again, about three times as hard and from another seed. In rev-vdW-DF2 that found a state over 0.1 eV lower (3% of a mean formation energy) in 6 of them, by at most 0.8 eV. The larger ones among them had had about 50 to 65 starts on PET-MAD, where later ones have 112."], "first_starts_that_became_something_else_on_PET-MAD": {"3 Cl* + H* + Si*": 36, "SiCl3* + H*": 27, "SiCl2* + Cl* + H*": 6, "SiHCl2* + Cl*": 3, "others": 4}, "adsorption_energy_eV": {"reaction": "SiHCl3(g) → SiHCl3*", "rev-vdW-DF2": -0.71, "r²SCAN+rVV10": -0.84, "optB88-vdW": -0.77, "RPBE": 0.19, "range": "1.03 eV, 164% of their mean size (0.13 eV without RPBE)", "signs": "differ, but only by RPBE's"}, "formation_energy_eV": {"reaction": "3 HCl(g) + SiH4(g) → SiHCl3* + 3 H2(g)", "rev-vdW-DF2": -3.13, "r²SCAN+rVV10": -3.37, "optB88-vdW": -3.27, "RPBE": -1.95, "range": "1.42 eV, 48% of their mean size (0.24 eV without RPBE)", "signs": "agree"}, "desorption": {"about": "Whole, by detailed balance with an ideal gas, assuming that every collision sticks with no barrier, on 15 sites a nm². It may react sooner. The adsorbate's atoms vibrate harmonically on a rigid slab, with imaginary modes and those under 50 cm⁻¹ raised to that, which understates the entropy of what is loosely bound.", "°C": [200, 300, 400], "rev-vdW-DF2_zero_point_change_on_adsorbing_eV": -0.04, "free_energy_of_adsorption_at_10_Pa_eV": {"rev-vdW-DF2": [0.44, 0.67, 0.9], "r²SCAN+rVV10": [0.32, 0.55, 0.78], "optB88-vdW": [0.38, 0.61, 0.84]}, "log10_rate_constant_per_s": {"rev-vdW-DF2": [8.5, 9.7, 10.5], "r²SCAN+rVV10": [7.2, 8.6, 9.6], "optB88-vdW": [7.9, 9.2, 10.1], "range": [1.3, 1.1, 0.9]}, "unbound_at_this_structure_or_too_weakly_bound_for_a_rate_in": ["RPBE"]}, "in_rev-vdW-DF2": {"bonded": "Cl to 1 Mo (×2)", "bonds_to_the_slab_Å": {"Cl1–Mo(s)": [2.73], "Cl5–Mo(s)": [2.72]}, "own_bonds_Å": {"Cl1–Si2": 2.1, "Si2–H3": 1.51, "Si2–Cl4": 2.05, "Si2–Cl5": 2.1}, "bader_charge_e": -0.19, "bader_charges_e": {"Cl1": -0.75, "Si2": 2.65, "H3": -0.63, "Cl4": -0.72, "Cl5": -0.75}, "work_function_eV": {"clean": 4.27, "with_it": 3.94}, "d_band_centre_of_the_bonded_atoms_when_clean_eV": -0.09, "largest_move_of_a_slab_atom_Å": 0.04, "wavenumbers_cm-1": "30 34 36 45 84 85 152 164 202 382 471 524 534 579 1941", "poses_and_their_eV_above_it_on_the_structures_mesh": [["Cl to 1 Mo (×2)", 0.0], ["Cl to 1 Mo (×3)", 0.09], ["Cl to 1 Mo (×3)", 0.11]], "structure_Å": "Cl1 0.00 0.00 2.69; Si2 0.47 -2.03 2.89; H3 -0.23 -2.84 1.83; Cl4 -0.02 -2.60 4.80; Cl5 2.55 -2.21 2.68; Mo(s) -0.24 0.58 0.04; Mo(s) 3.16 -2.37 0.04"}, "doubts": ["Some of these results are doubtful; see the notes after them."], "notes_on_the_results": {"doubts": ["In DFT 1 of its 5 starts didn't stay whole, and the lowest of those became SiCl3* + H*, so this minimum may be a high and short-lived one, whose energy is no guide to how strongly the face binds it."]}, "run_times": ["a search for a fragment's poses with the learned potential PET-MAD (89 atoms): 613 s on 16 vCPUs (AMD EPYC).", "relaxations with a learned potential, and not DFT (89 atoms): 19 s on one shared H100.", "rev-vdW-DF2 relaxation of a slab, 6 runs (84 to 89 atoms): 71 to 526 s each on 16 vCPUs (AMD EPYC, Intel Xeon).", "rev-vdW-DF2 single point on a slab, with a search for lower electronic states, 3 runs (84 to 89 atoms): 73 to 607 s each on 16 vCPUs (AMD EPYC, Intel Xeon).", "r²SCAN+rVV10 single point on a slab, with a search for lower electronic states, 2 runs (84 to 89 atoms): 220 to 367 s each on 16 vCPUs (AMD EPYC, Intel Xeon).", "optB88-vdW single point on a slab, with a search for lower electronic states, 2 runs (84 to 89 atoms): 70 to 81 s each on 16 vCPUs (AMD EPYC).", "RPBE single point on a slab, with a search for lower electronic states, 2 runs (84 to 89 atoms): 62 to 80 s each on 16 vCPUs (AMD EPYC).", "a run of the DFT code that needed more memory (89 atoms): 509 s on 16 vCPUs (AMD EPYC).", "rev-vdW-DF2 single point on a slab, with a search for lower electronic states (89 atoms): 1,082 s on 32 vCPUs (Intel Xeon).", "rev-vdW-DF2 force constants of an adsorbate by finite differences in the DFT code (89 atoms): 1,300 s on 16 vCPUs (Intel Xeon)."]}